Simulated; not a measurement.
{"formula": "NaClO3", "space_group": "P2_13", "property": "the thermal expansion, the Grüneisen parameter, and the volume and bulk modulus when warm", "method": {"name": "quasi-harmonic phonons, starting from the crystal as relaxed in r²SCAN", "program": "The DFT code; the learned potential PET-OMAD; the learned potential PET-MAD; the learned potential PET-OMat", "settings": {"functional": "r2SCAN", "axes": false}, "run_in": "r²SCAN", "by_quantity": ["bulk modulus: r²SCAN, Reuss's bound at 300 K", "Grüneisen parameter, linear thermal expansion: r²SCAN, quasi-harmonic to first order, at 300 K", "heat capacity: r²SCAN, quasi-harmonic to first order, at constant pressure, with the electrons' part, if any, at 300 K"], "in_general": "Phonons at a few wavevectors are calculated with the crystal pulled and pushed, after relaxing it in the chosen functional. Grüneisen's relation gives the expansion, at the volume of 0 K. Further anharmonicity and magnetic disorder are left out. For 50 simple crystals at 300 K, PBEsol and r²SCAN were typically 5–10% off measurement, and one time in ten a quarter off (Adachi, 2009; Corruccini and Gniewek, 1961; others). The DFT code gives the forces and stresses. Our own scripts take the compliance and the phonons by finite differences, and sum over the modes. Learned potentials, on structures that they relaxed, usually guide the choice of wavevectors and swelling.", "caveats": ["Learned potentials only chose its wavevectors and screened its stability.", "Here the full approximation takes each frequency as a straight line in the strain. In our test on seven cubic crystals, a fifth to a third of its rise over the first-order value came from that simplification.", "This first-order formula was chosen here over the full quasi-harmonic one because it matched measured expansions better, and this crystal may have been among those compared."]}, "caution": "Some of these results are doubtful; see the notes after them.", "values": {"mean_linear_thermal_expansion_at_300_K_by_r²SCAN_in_10⁻⁶/K": 36.5, "mean_linear_thermal_expansion_from_300_to_1000_K_by_r²SCAN_in_10⁻⁶/K": null, "mean_Grüneisen_parameter_at_300_K_by_r²SCAN": 1.43, "thermal_pressure_coefficient_at_300_K_by_r²SCAN_in_MPa/K": 3.09, "Reuss_bulk_modulus_at_300_K_by_r²SCAN_in_GPa": "24.6 (and 30.5 at 0 K without vibrations)", "heat_capacity_at_constant_pressure_at_300_K_by_r²SCAN_in_J/(K·mol_of_atoms)": 19.3, "volume_at_300_K_with_vibrations_by_r²SCAN_in_Å³_per_atom": "14.52 (and 13.98 without them)", "mean_linear_thermal_expansion_at_300_K_in_the_full_quasi-harmonic_approximation_by_r²SCAN_in_10⁻⁶/K": null, "share_of_the_positive_part_of_the_expansion_at_300_K_that_modes_with_a_negative_Grüneisen_parameter_cancel_by_r²SCAN_in_%": 0}, "structure": {"cell": {"a": 6.539}, "sites": [["Na", "4a", 0.0692, 0.0692, 0.0692], ["Cl", "4a", 0.4152, 0.4152, 0.4152], ["O", "12b", 0.0007, 0.1993, 0.4063]], "relaxed_in": "r²SCAN", "starting_structure": "a measured one from the Crystallography Open Database"}, "notes_on_the_results": {"notes": ["Thermal expansion, quasi-harmonic to first order, in the DFT code with r²SCAN. The phonons are frozen waves at 2 special wavevectors, in supercells of up to 40 atoms, with the crystal pulled and pushed by up to 0.8%. As a check, a set that samples the zone more coarsely (one special wavevector, in a supercell of 40 atoms) gives a mean coefficient of 38.1 × 10⁻⁶/K and a mean Grüneisen parameter of 1.49. Both sets were chosen by the learned potentials PET-OMAD and PET-OMat, which give 45.0 and 51.8 × 10⁻⁶/K for the mean coefficient, on structures that the potentials relaxed and DFT didn't.", "At 300 K the mean linear coefficient is 36.5 × 10⁻⁶/K. The mean coefficient is 25.1 at 100 K, 34.0 at 200 K, 37.6 at 400 K and 38.2 at 500 K. By 700 K its mean length has changed by over 1.7%, beyond which this first-order theory isn't trusted. At face value, and if the crystal stays solid, it gives 38.7 at 700 K, 39.1 at 1000 K, 39.2 at 1300 K and an average of 38.4 from 300 to 1000 K, which isn't counted as a result. The modes and the stiffness are kept as at 0 K, so a real crystal's coefficient usually rises further when hot.", "At 300 K the coefficient is the mean Grüneisen parameter, 1.43, times the heat capacity, 2.16 J/(K cm³), over three times the bulk modulus, 28.2 GPa by Reuss's bound, all at the volume that zero-point motion gives at 0 K. The first two multiply to the thermal pressure coefficient, by which the pressure rises at fixed volume: 3.09 MPa/K. The full quasi-harmonic approximation, which lets the crystal soften as it swells, gives 49.0 × 10⁻⁶/K, which differs by over 15%, and so isn't counted as a result. In our test on alkali halides it was, in PBEsol, 30 to 60% above measurement, and in r²SCAN 10 to 25%, while the first-order value was within 10% in both. Here the full approximation takes each frequency as a straight line in the strain. In our test on seven cubic crystals, a fifth to a third of its rise over the first-order value came from that simplification.", "The lowest third of the modes, at 101 cm⁻¹ on average and with 58% of their kinetic energy on O, have a Grüneisen parameter of 1.33, and add 15.0 × 10⁻⁶/K to the mean coefficient. For the middle third (244 cm⁻¹, 51% on O) those are 2.06 and 20.9, and for the highest (801 cm⁻¹, 71% on O) 0.15 and 0.6. In the coarser set of wavevectors the parameters differ from these by up to 0.21, and the frequencies by up to 5%. No mode at these wavevectors has a negative Grüneisen parameter.", "Zero-point motion changes the static crystal's volume by +1.51%, and warming to 300 K by a further +2.34%, which makes 14.52 Å³ per atom. That takes the bulk modulus from the static crystal's 30.5 GPa to 24.6. The heat capacity at 300 K is 18.5 J/(K·mol of atoms) at constant volume, and 19.3 at constant pressure.", "The calculated modes' frequencies follow, in cm⁻¹ at the volume of 0 K, with each one's Grüneisen parameter under an even pressure in brackets. At X, which stands for 50.0% of the zone: 2 × 51 (0.65), 2 × 54 (0.96), 2 × 73 (0.21), 2 × 95 (1.41), 2 × 105 (2.47), 2 × 109 (1.15), 2 × 111 (1.47), 2 × 125 (1.01), 2 × 128 (1.48), 2 × 137 (1.38), 2 × 143 (2.39), 2 × 157 (2.46), 2 × 183 (2.11), 2 × 191 (2.67), 2 × 195 (2.71), 2 × 198 (2.65), 2 × 203 (2.58), 2 × 216 (2.24), 2 × 473 (0.16), 2 × 474 (0.18), 2 × 478 (0.18), 2 × 480 (0.18), 2 × 615 (0.14), 2 × 622 (0.17), 2 × 939 (0.10), 2 × 944 (0.11), 2 × 958 (0.12), 2 × 974 (0.13), 2 × 981 (0.13), 2 × 1017 (0.15). At M, which stands for 50.0% of the zone: 2 × 69 (0.40), 2 × 71 (1.14), 2 × 87 (1.64), 2 × 90 (1.28), 2 × 101 (1.06), 2 × 106 (1.45), 2 × 120 (1.65), 2 × 121 (1.31), 2 × 125 (2.41), 2 × 133 (2.08), 2 × 142 (2.16), 2 × 159 (2.10), 2 × 187 (2.35), 2 × 191 (2.17), 2 × 194 (2.26), 2 × 198 (2.79), 2 × 205 (2.81), 2 × 215 (1.89), 2 × 473 (0.16), 2 × 474 (0.18), 2 × 479 (0.19), 2 × 480 (0.19), 2 × 616 (0.15), 2 × 621 (0.17), 2 × 938 (0.10), 2 × 942 (0.10), 2 × 958 (0.12), 2 × 962 (0.12), 2 × 993 (0.13), 2 × 1016 (0.15).", "In DFT the crystal is stable at the wavevectors that were calculated, near the volume that zero-point motion gives it. It is stable throughout the zone in the learned potentials PET-OMAD and PET-OMat, on structures that the potentials relaxed and DFT didn't. But in the learned potential PET-MAD, which relaxes the structure in place of DFT, the crystal has an imaginary mode of 30i cm⁻¹ at rest or under a slight strain. None of the distortions that DFT tried, frozen in with nothing relaxed, lowers its energy noticeably. If it has a very soft mode after all, DFT's wavevectors miss what that adds. Left out are defects, melting and other changes of phase, and any anharmonicity beyond the modes' shift with strain."], "on_the_method": {"caveats": ["In DFT the crystal is stable at the wavevectors that were calculated, near the volume that zero-point motion gives it. It is stable throughout the zone in the learned potentials PET-OMAD and PET-OMat, on structures that the potentials relaxed and DFT didn't. But in the learned potential PET-MAD, which relaxes the structure in place of DFT, the crystal has an imaginary mode of 30i cm⁻¹ at rest or under a slight strain.", "The full quasi-harmonic approximation, which lets the crystal soften as it swells and here, as a simplification, takes each frequency as a straight line in the strain, gives 49.0 × 10⁻⁶/K, which differs by over 15%, and so isn't counted as a result. In our test on alkali halides it was, in PBEsol, 30 to 60% above measurement, and in r²SCAN 10 to 25%, while the first-order value was within 10% in both."]}}, "run_times": {"this_calculation": ["The learned potential PET-OMAD, relaxation, and quasi-harmonic phonons in supercells (20-atom unit cell): 87 s on 4 vCPUs (Intel Xeon).", "The learned potential PET-MAD, relaxation, and quasi-harmonic phonons in supercells (20-atom unit cell): 2.1 min on 4 vCPUs (Intel Xeon).", "The learned potential PET-OMat, relaxation, and quasi-harmonic phonons in supercells (20-atom unit cell): 93 s on 4 vCPUs (Intel Xeon).", "The learned potential PET-MAD, search for soft phonons and shears in small supercells, with nothing relaxed (20-atom unit cell, 4 irreducible q-points): 47 s on 4 vCPUs (Intel Xeon).", "The learned potential PET-OMat, search for soft phonons and shears in small supercells, with nothing relaxed (20-atom unit cell, 4 irreducible q-points): 29 s on 4 vCPUs (Intel Xeon).", "r²SCAN single point, 21 runs (20 atoms): from 6 s to 15 s (both of those: 128 k-points) on 4 vCPUs (AMD EPYC), summing to 3.2 min.", "r²SCAN single point, 70 runs (40 atoms): from 11 s (16 k-points) to 46 s (3×3×3 k-mesh) on 16 vCPUs, summing to 18 min.", "Together these used 5.6 vCPU-hours."]}}